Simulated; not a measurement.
{"formula": "SnICl", "space_group": "Pnma", "property": "phonon spectrum", "method": {"name": "harmonic phonons by finite displacements in r²SCAN+rVV10", "program": "The DFT code for the forces and phonopy 4.13 for the interpolation, with our own scripts for the force constants and sums", "known_error": "In our tests of r²SCAN on insulators without moments, the highest optical frequency at Γ, without any longitudinal shift, was typically 1.3% from the measured one (91 crystals) and the entropy at 298 K 1.2% (62), with nine in ten within about 6 and 4%, but one soft polar mode was 30% too low."}, "notes": ["The force constants are from frozen waves at 8 distinct wavevectors, on a superlattice that is at least 8 Å across.", "The LO–TO splitting is from Born charges and ε∞ found by perturbation theory with r²SCAN.", "The optical frequencies at Γ are without the shift of the longitudinal modes.", "The sums over the modes are given whether or not the crystal survives to each temperature, and leave out anharmonicity and thermal expansion.", "An instability between the calculated wavevectors could be missed, as could a weak one to a uniform strain.", "The Debye temperature is that of a Debye spectrum with the same mean frequency, and can lie far from the usual one, which rests on the sound waves.", "The dispersion's lines are in the reciprocal axes of the conventional cell, and run from Γ up to the wave that doubles the primitive cell. A point with * is interpolated, which is least sure for the lowest branches, and can make a real mode imaginary. At ζ = 0 the longitudinal modes have their shift for that direction. On a superlattice under 10 Å across, a low mode with * can be off by half or more, as one was in our test of HfVGe.", "Wavevectors q are in the reciprocal axes of the conventional cell.", "The values leave out spin–orbit coupling.", "The remaining notes are on the crystal's structure and ground state.", "The gap of a halide in r²SCAN+rVV10 is typically 25 to 35% too narrow, by our tests.", "With spin–orbit coupling a gap in r²SCAN+rVV10 is usually too narrow, so it needn't be nearer the real one than the gap without."], "caution": "Some of these results are doubtful; see the notes after them.", "values": {"has_imaginary_modes": false, "highest_frequency_cm-1": 248, "optical_frequencies_at_gamma_cm-1": [21, 30, 30, 31, 33, 44, 46, 51, 58, 60, 61, 69, 69, 79, 86, 90, 106, 114, 114, 115, 116, 120, 136, 137, 142, 150, 150, 152, 154, 212, 217, 219, 223], "highest_longitudinal_frequency_at_gamma_cm-1": 248, "frequencies_at_zone_boundary_cm-1": {"q = (0, 0, 1/2)": [19, 19, 20, 20, 30, 30, 35, 35, 49, 49, 57, 57, 61, 61, 68, 68, 80, 80, 96, 96, 116, 116, 118, 118, 127, 127, 146, 146, 151, 151, 166, 166, 215, 215, 231, 231], "q = (1/2, 0, 0)": [21, 21, 23, 23, 27, 27, 38, 38, 44, 44, 57, 57, 58, 58, 64, 64, 83, 83, 98, 98, 117, 117, 117, 117, 125, 125, 141, 141, 151, 151, 152, 152, 218, 218, 234, 234], "q = (1/2, 0, 1/2)": [25, 25, 26, 26, 27, 27, 41, 41, 45, 45, 52, 52, 60, 60, 67, 67, 76, 76, 100, 100, 118, 118, 120, 120, 122, 122, 146, 146, 147, 147, 151, 151, 219, 219, 233, 233], "q = (1/2, 1/2, 1/2)": [38, 38, 38, 38, 50, 50, 50, 50, 56, 56, 56, 56, 68, 68, 68, 68, 86, 86, 86, 86, 112, 112, 112, 112, 128, 128, 128, 128, 148, 148, 148, 148, 214, 214, 214, 214], "q = (0, 1/2, 0)": [39, 39, 39, 39, 43, 43, 53, 53, 57, 57, 58, 58, 60, 60, 67, 67, 88, 88, 91, 91, 104, 104, 113, 113, 120, 120, 138, 138, 146, 146, 148, 148, 209, 209, 220, 220], "q = (0, 1/2, 1/2)": [39, 39, 42, 42, 45, 45, 52, 52, 57, 57, 60, 60, 64, 64, 67, 67, 85, 85, 87, 87, 105, 105, 112, 112, 130, 130, 131, 131, 147, 147, 149, 149, 210, 210, 220, 220], "q = (1/2, 1/2, 0)": [41, 41, 41, 41, 44, 44, 44, 44, 58, 58, 58, 58, 65, 65, 65, 65, 90, 90, 90, 90, 110, 110, 110, 110, 126, 126, 126, 126, 148, 148, 148, 148, 214, 214, 214, 214]}, "dispersion_cm-1": {"(ζ, 0, 0)": {"ζ = 0": [0, 0, 0, 21, 30, 31, 33, 33, 44, 46, 51, 58, 60, 61, 69, 75, 79, 86, 90, 106, 114, 115, 115, 116, 120, 136, 137, 142, 150, 150, 152, 163, 212, 217, 219, 248], "ζ = 1/4*": [12, 14, 21, 23, 28, 29, 30, 37, 44, 49, 50, 58, 59, 61, 66, 70, 80, 85, 93, 102, 115, 115, 117, 118, 119, 133, 137, 142, 149, 151, 152, 159, 215, 217, 224, 244], "ζ = 1/2": [21, 21, 23, 23, 27, 27, 38, 38, 44, 44, 57, 57, 58, 58, 64, 64, 83, 83, 98, 98, 117, 117, 117, 117, 125, 125, 141, 141, 151, 151, 152, 152, 218, 218, 234, 234]}, "(0, ζ, 0)": {"ζ = 0": [0, 0, 0, 21, 30, 30, 31, 33, 44, 51, 58, 60, 61, 69, 69, 79, 86, 90, 106, 114, 114, 114, 115, 116, 136, 137, 142, 150, 150, 152, 154, 167, 212, 217, 219, 223], "ζ = 1/4*": [29, 32, 37, 37, 42, 44, 51, 54, 55, 55, 55, 56, 65, 69, 80, 82, 90, 91, 91, 96, 106, 112, 113, 115, 120, 126, 130, 142, 146, 152, 156, 159, 211, 214, 217, 219], "ζ = 1/2": [39, 39, 39, 39, 43, 43, 53, 53, 57, 57, 58, 58, 60, 60, 67, 67, 88, 88, 91, 91, 104, 104, 113, 113, 120, 120, 138, 138, 146, 146, 148, 148, 209, 209, 220, 220]}, "(0, 0, ζ)": {"ζ = 0": [0, 0, 0, 21, 30, 30, 31, 33, 46, 51, 58, 58, 60, 62, 69, 69, 79, 86, 90, 106, 114, 114, 116, 120, 122, 137, 142, 150, 150, 152, 154, 173, 212, 219, 223, 238], "ζ = 1/4*": [10, 14, 17, 21, 30, 31, 31, 33, 51, 52, 53, 56, 59, 64, 69, 70, 77, 84, 91, 102, 115, 115, 116, 119, 124, 133, 143, 148, 151, 152, 159, 171, 213, 217, 226, 236], "ζ = 1/2": [19, 19, 20, 20, 30, 30, 35, 35, 49, 49, 57, 57, 61, 61, 68, 68, 80, 80, 96, 96, 116, 116, 118, 118, 127, 127, 146, 146, 151, 151, 166, 166, 215, 215, 231, 231]}}, "density_of_states": {"bin_width_cm-1": 20, "percent_of_modes": [1, 11, 22, 10, 11, 12, 9, 12, 1, 0, 8, 3, 0]}, "mean_frequency_cm-1": 100, "mean_frequency_by_element_cm-1": {"Sn": 77, "I": 73, "Cl": 151}, "debye_temperature_of_the_mean_frequency_K": 192, "widest_gap_cm-1": 36, "branch_groups": [{"branches": 32, "range_cm-1": [0, 173], "kinetic_energy_percent": {"I": 37, "Sn": 36, "Cl": 27}}, {"branches": 4, "range_cm-1": [209, 248], "kinetic_energy_percent": {"Cl": 84, "Sn": 15}}], "zero_point_energy_meV_per_atom": 18.6, "vibrational_free_energy_meV_per_atom": {"50 K": 17, "100 K": 8, "200 K": -24, "298 K": -68, "600 K": -247, "1000 K": -544}, "vibrational_entropy_J_per_K_mol_atoms": {"50 K": 10.4, "100 K": 22.5, "200 K": 38.0, "298 K": 47.6, "600 K": 64.8, "1000 K": 77.5}, "isochoric_heat_capacity_J_per_K_mol_atoms": {"50 K": 14.0, "100 K": 20.5, "200 K": 23.6, "298 K": 24.3, "600 K": 24.8, "1000 K": 24.9}, "isochoric_specific_heat_at_298_K_J_per_g_K": 0.26, "mean_on_site_force_constant_N_per_m": {"Sn": 57, "I": 46, "Cl": 53}, "rms_displacement_along_one_axis_at_298_K_Å": {"Sn": 0.164, "I": 0.144, "Cl": 0.143}, "rms_displacement_along_one_axis_at_0_K_Å": {"Sn": 0.051, "I": 0.047, "Cl": 0.062}, "rms_displacement_by_axis_at_298_K_Å": {"Sn": {"a": 0.146, "b": 0.166, "c": 0.178}, "I": {"a": 0.159, "b": 0.125, "c": 0.146}, "Cl": {"a": 0.134, "b": 0.147, "c": 0.146}}}, "structure": {"cell": {"a": 8.525, "b": 4.384, "c": 10.139}, "sites": [["Sn", "4c", 0.1422, 0.25, 0.1489], ["I", "4c", 0.4901, 0.25, 0.83], ["Cl", "4c", 0.357, 0.25, 0.4466]], "relaxed_in": "r²SCAN+rVV10", "starting_structure": "a calculated one from the Materials Project"}, "ground_state": {"method": "r²SCAN+rVV10", "program": "dft", "energy_above_hull_meV_per_atom": 0, "magnetic_order": "none"}, "notes_on_the_results": {"notes": ["The zone's boundary is listed only where a wave doubles the cell. The softest mode there has 49% of its kinetic energy on I and 42% on Sn, and moves the atoms mostly along a.", "The displacements are rough, since they rest on long waves that slide layers, chains or molecules past one another."]}, "run_times": {"this_property": ["r²SCAN+rVV10 single point (12 atoms, 48 k-points): 16 s on 4 vCPUs (AMD EPYC).", "r²SCAN+rVV10 single point, 50 runs: from 9 s (12 atoms, 48 k-points) to 37 s (24 atoms, 24 k-points) on 16 vCPUs, summing to 15 min.", "r²SCAN DFPT permittivity and Born charges with their ground state (12 atoms, 40 k-points, further k-points of its own for the field's response): 27 s on 16 vCPUs (AMD EPYC).", "phonopy, phonon spectrum and thermal properties from given force constants (12 atoms): 4 s on 4 vCPUs (Intel Xeon).", "phonopy, phonon density of states from given force constants (12 atoms): 2 s on 4 vCPUs (Intel Xeon).", "phonopy, phonon dispersion from given force constants (12 atoms): 2 s on 4 vCPUs (Intel Xeon).", "Together these used 4.1 vCPU-hours."]}}